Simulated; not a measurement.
{"series": "Splitting the dimer of Zn(SMe)Z, in the gas", "what_changes": "the ligand Z", "about": "These values are gathered from the members' own records, and the series may have further members that aren't given here. A pair of members is compared in the methods that have both. The methods disagree on it if two put it in opposite orders, each by more than any stated margin, and it's otherwise too close to tell if one is within that margin. Signs are counted likewise. A percentage is null where the mean size is within the margin. Agreement between methods doesn't show that they're right.", "quantities": [{"quantity": "the reaction's enthalpy at 298 K, in kJ/mol", "methods_and_checks": ["Single points, in Gaussian bases, on PBE0-D3(BJ) structures, with shared vibrational and spin–orbit terms. CCSD(T) is in a triple-zeta basis, with MP2's correction to quadruple zeta. A member may never have been made. The check that follows covers only the members that are marked as within it. On 20 measured enthalpies of splitting dimers (halides of Li, Na, K, Al, Ga, In, Sn and Fe, and Al2Me6), ωB97M-V is off by a mean of 5 kJ/mol (3.1%), and passes the marks that were set beforehand."], "members": [{"member": "ZnH(SMe) (Z = H)", "note": "The dimer is bridged by 2 SMe.", "ωB97M-V": 111.0, "PBE0-D3(BJ)": 118.8, "r²SCAN-D4": 120.3, "ωB97M(2)": 116.1, "CCSD(T)": 121.2}, {"member": "ZnMe(SMe) (Z = Me)", "note": "The dimer is bridged by 2 SMe.", "ωB97M-V": 99.9, "PBE0-D3(BJ)": 107.4, "r²SCAN-D4": 106.4, "ωB97M(2)": 103.7, "CCSD(T)": 105.5}, {"member": "ZnCl(SMe) (Z = Cl)", "note": "The dimer is bridged by 2 SMe.", "ωB97M-V": 126.6, "PBE0-D3(BJ)": 135.6, "r²SCAN-D4": 134.7, "ωB97M(2)": 131.2, "CCSD(T)": 133.1}, {"member": "Zn(SMe)2 (Z = SMe, methanethiolato)", "note": "The dimer is bridged by 2 SMe.", "ωB97M-V": 131.6, "PBE0-D3(BJ)": 140.0, "r²SCAN-D4": 137.8, "ωB97M(2)": 136.7, "CCSD(T)": 137.7}], "agreement": {"margin": 4.0, "all methods": {"on_each_member's_sign": {"agree": 4, "disagree": 0}, "on_each_pair's_order": {"agree": 5, "disagree": 0, "too_close_to_tell": 1}}, "PBE0-D3(BJ) against ωB97M-V": {"on_each_member's_sign": {"agree": 4, "disagree": 0}, "on_each_pair's_order": {"agree": 6, "disagree": 0}, "mean_difference": 8.18, "mean_absolute_difference_as_percent_of_the_mean_size": 7.0, "mean_absolute_difference_in_changes_between_members_as_percent_of_their_mean_size": 4.6}, "r²SCAN-D4 against ωB97M-V": {"on_each_member's_sign": {"agree": 4, "disagree": 0}, "on_each_pair's_order": {"agree": 5, "disagree": 0, "too_close_to_tell": 1}, "mean_difference": 7.53, "mean_absolute_difference_as_percent_of_the_mean_size": 6.4, "mean_absolute_difference_in_changes_between_members_as_percent_of_their_mean_size": 9.8}, "ωB97M(2) against ωB97M-V": {"on_each_member's_sign": {"agree": 4, "disagree": 0}, "on_each_pair's_order": {"agree": 6, "disagree": 0}, "mean_difference": 4.65, "mean_absolute_difference_as_percent_of_the_mean_size": 4.0, "mean_absolute_difference_in_changes_between_members_as_percent_of_their_mean_size": 4.0}, "CCSD(T) against ωB97M-V": {"on_each_member's_sign": {"agree": 4, "disagree": 0}, "on_each_pair's_order": {"agree": 6, "disagree": 0}, "mean_difference": 7.1, "mean_absolute_difference_as_percent_of_the_mean_size": 6.1, "mean_absolute_difference_in_changes_between_members_as_percent_of_their_mean_size": 12.8}}}]}